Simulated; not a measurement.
{"formula": "BiTeI", "space_group": "P3m1", "property": "the optical frequencies, with the atoms that move in each", "method": {"name": "lattice dynamics at Γ, starting from the crystal as relaxed in MS2", "program": "VASP 6.6.1", "run_in": "MS2", "as_run": ["VASP calculated the vibrations at Γ from displacements in MS2, for the relaxed crystal."], "in_general": "The harmonic frequencies at the zone centre of the primitive cell are calculated in the ground state's own method and magnetic order, for a metal or an insulator. They leave out the longitudinal shift, anharmonicity and the rest of the zone, so they can't show that a crystal is stable. Against 15 or more crystals' measurements, r²SCAN's and HSE06's highest frequency was typically 2 or 3% off, more if soft. Our DFT code gives the force constants, or VASP the forces on displaced atoms, from which our own scripts take them. The scripts impose the crystal's symmetry and the acoustic sum rule, and find the modes.", "caveats": ["It is sometimes given in P3, a subgroup of this structure's P3m1."]}, "notes": ["VASP calculated the vibrations at Γ from displacements in MS2, for the relaxed crystal."], "values": {"lowest_optical_vibration_at_Γ_in_cm⁻¹": 61, "highest_vibration_at_Γ_without_the_longitudinal_shift_in_cm⁻¹": 152}, "structure": {"cell": {"a": 4.349, "c": 7.242}, "sites": [["Bi", "1a", 0, 0, 0], ["Te", "1b", "1/3", "2/3", 0.2338], ["I", "1c", "2/3", "1/3", 0.7127]], "relaxed_in": "MS2", "starting_structure": "a calculated one from the Materials Project"}, "notes_on_the_results": {"notes": ["Optical vibrations at Γ in cm⁻¹, each with the element that has the largest share of its kinetic energy: 61 (×2, 67% I), 98 (69% I), 108 (×2, 72% Te), 152 (49% Te). In a polar crystal these are the transverse frequencies.", "Each element's frequency in cm⁻¹, if one of its atoms moved in every primitive cell, all in step, with the other atoms held, as a root mean square over sites and directions: Bi 80, Te 101 and I 68. The root mean square of all the frequencies at Γ, with the three acoustic ones as zero, is 84 cm⁻¹."]}, "run_times": {"this_calculation": ["VASP, MS2 forces in one displaced cell for Γ phonons, 6 runs (3 atoms, 144 k-points): 37 to 46 s each on 16 vCPUs, summing to 4.0 min."]}}